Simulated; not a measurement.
{"formula": "NdScO3", "space_group": "Pnma", "property": "relaxed structure and ground state", "method": {"name": "PBE", "program": "our DFT code", "in_general": "The crystal is relaxed with density functional theory in our DFT code, a plane-wave PAW code, using PBE, a GGA functional, with spin. DFT starts from a learned potential's guess (PET-MAD or PET-OMat) where that lies near the starting structure, and from the starting structure too where the guess goes far. A few collinear magnetic orders are tried wherever a moment survives, and the relaxation keeps the starting symmetry unless such an order lowers it. All this is at 0 K, for perfectly ordered crystals, without zero-point energy, spin–orbit coupling, a Hubbard U or long-range dispersion forces.", "caveats": ["Holding 4f in the core can leave false steps in formation energy against La and Lu, which keep it in the valence. We haven't measured them in PBE. A frozen 4f shell overstates the lanthanides' contraction. In our r²SCAN tests against measured cells, insulators' volumes were typically 2% too large with Pr or Nd and 1 to 2% too small with Dy to Tm, against 0.5% too large with Y, La or Lu.", "Our PAW files hold the 4f electrons of Nd in the core, as those of a trivalent ion, so its 4f moments and levels are left out unless a method treats that shell by name."]}, "notes": ["Nd is calculated as trivalent, with its 4f electrons held in the core, so their moment and levels are left out. Its PAW file is pslibrary's, regenerated by Quantum ESPRESSO 7.5's atomic code with an added f projector that was set by agreement with VASP.", "Holding 4f in the core can leave false steps in formation energy against La and Lu, which keep it in the valence. We haven't measured them in PBE. A frozen 4f shell overstates the lanthanides' contraction. In our r²SCAN tests against measured cells, insulators' volumes were typically 2% too large with Pr or Nd and 1 to 2% too small with Dy to Tm, against 0.5% too large with Y, La or Lu."], "values": {"volume_Å3_per_atom": 13.21, "density_g_per_cm3": 5.96, "formation_energy_eV_per_atom": -3.454, "band_gap_eV": 4.35, "least_direct_gap_eV": 4.35, "magnetic_order_without_4f_moments": "none"}, "structure": {"cell": {"a": 5.834, "b": 8.081, "c": 5.606}, "sites": [["Nd", "4c", 0.0562, 0.25, 0.4838], ["Sc", "4a", 0, 0, 0], ["O", "4c", 0.4586, 0.25, 0.6101], ["O", "8d", 0.2002, 0.5584, 0.6994]], "relaxed_in": "PBE", "starting_structure": "a measured one from the Crystallography Open Database", "before_relaxation": {"space_group": "Pnma", "cell": {"a": 5.777, "b": 8.007, "c": 5.581}, "sites": [["Nd", "4c", 0.0526, 0.25, 0.4872], ["Sc", "4a", 0, 0, 0], ["O", "4c", 0.4573, 0.25, 0.6056], ["O", "8d", 0.1961, 0.5573, 0.6983]]}}, "measured": ["Measured at an unlisted temperature: a = 5.777 Å, b = 8.007 Å and c = 5.581 Å (Liferovich and Mitchell, Journal of Solid State Chemistry 177, 2188, 2004; COD 1532827). The relaxed volume is 2.4% larger. In the measured cell, the relaxed fractional coordinates put every atom within 0.03 Å of its measured place."], "notes_on_the_results": {"notes": ["Relaxed NdScO₃: space group Pnma, 20 atoms in the primitive cell, 13.21 Å³ per atom, 5.96 g/cm³", "Neighbours: Nd has 8 O at 2.35 to 2.89 Å [1 more O at 3.38 Å]. Sc has 6 O (2 at 2.10 and 4 at 2.13 Å) [ScO₆ octahedron]. O1 has 2 Sc at 2.13 Å (144° apart) and 2 Nd at 2.35 and 2.45 Å. O2 has 2 Sc at 2.10 and 2.13 Å (146° apart) and 3 Nd (1 at 2.39, 1 at 2.64 and 1 at 2.89 Å). The shortest Nd–Sc distance is 3.29 Å and Nd–Nd 3.92 Å.", "Formation energy: −3.454 eV per atom, from double hcp Nd (space group P6_3/mmc), hcp Sc (space group P6_3/mmc) and O₂ molecules.", "Magnetism: no moments survive from a start with parallel spins. Nd's 4f moment is left out, since its 4f electrons are held in the core.", "Band gap (PBE): 4.35 eV, direct, at Γ."]}, "run_times": {"this_calculation": ["The learned potential PET-OMat, first guess at the structure, which DFT may not use (20 atoms): 8 s on 4 vCPUs (AMD EPYC).", "Our DFT code, PBE single point, 2 runs (20 atoms): 9 s (150 k-points) and 10 s (36 k-points, spin-polarised) on 4 vCPUs (AMD EPYC).", "Our DFT code, PBE relaxation (20 atoms, 36 k-points, 6 steps): 19 s on 4 vCPUs (AMD EPYC).", "Our DFT code, PBE single point with band energies (20 atoms, 36 k-points, bands at 72 k-points): 4 s on 16 vCPUs (AMD EPYC).", "Our DFT code, PBE single point with band energies (20 atoms, 36 k-points, bands at 4 k-points): 5 s on 4 vCPUs (AMD EPYC).", "Together these used 4.5 vCPU-minutes."]}}